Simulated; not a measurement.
{"formula": "Y3Mg3PdZn2", "space_group": "P-62m", "property": "optical response and colour of a metal", "method": {"name": "r²SCAN", "program": "dft", "known_error": "In our tests on 21 metals, its reflectance near 633 nm missed the measured one by 4 percentage points in the median, but by 19 to 28 in copper, TiN and AuAl₂, and in an earlier test by 38 in VN."}, "notes": ["The spectrum is that of independent particles, without local fields or spin–orbit coupling. The free electrons' damping isn't calculated, but taken as 0.1 eV. The transitions between bands are smeared by 0.1 eV, and their lifetimes, which would smooth peaks and dips, are left out.", "A reflectance is a flat surface's at normal incidence, and the colour is that of its mirror reflection in daylight. They and ε are means over polarisations. The film is free-standing and has that mean ε, and the sunlight is AM1.5G. The sphere is far smaller than the wavelength, and a value for a range is a mean over photon energy. The dip is the lowest clear local minimum from 390 to 750 nm, and its place is only rough.", "The lowest plasmon is taken as the first energy at which ε₁ rises through zero with an ε₂ under 2, or under 5 if that zero is sharp. The strongest peak of energy loss can lie far higher. Over 8 eV ε₁ often grazes zero, so the plasmon can be many eV wide, and another zero could have counted. Its energy hasn't been tested against measurement."], "structure": {"cell": {"a": 7.505, "c": 4.141}, "sites": [["Y", "3f", 0.4094, 0, 0], ["Mg", "3g", 0.7601, 0, 0.5], ["Pd", "1a", 0, 0, 0], ["Zn", "2d", "1/3", "2/3", 0.5]], "relaxed_in": "r²SCAN", "starting_structure": "a calculated one from the Open Quantum Materials Database"}, "values": {"unscreened_plasma_energy_of_free_electrons_eV": 3.6, "least_unscreened_plasma_energy_over_polarisations_eV": 3.03, "polarisation_of_plasmon_and_onset": "along c", "lowest_plasmon_eV": 11.51, "interband_onset_eV": null, "reflectance_percent": {"450 nm": 46, "550 nm": 68, "633 nm": 68, "650 nm": 65}, "permittivity_at_633_nm": {"ε1": -13, "ε2": 21}, "dip_in_reflectance": {"wavelength_nm": 460, "reflectance_percent": 46}, "interband_ε2": {"0.5 eV": 70, "0.75 eV": 39, "1 eV": 30, "1.25 eV": 19, "1.5 eV": 20, "2 eV": 19, "3 eV": 7.7, "5 eV": 7.0}, "plasmonic_quality_−ε1/ε2_at_633_nm": 0.59, "colour_CIELAB": {"L*": 85, "a*": -3, "b*": 19, "C*": 19}, "sunlight_absorbed_by_an_opaque_piece_percent": 37, "daylight_through_a_10_nm_film_percent": 35, "width_of_hyperbolic_range_eV": 0.0, "absorption_of_a_small_sphere_in_water_um2_per_um3": {"400 to 700 nm": 27, "700 to 1350 nm": 6.2}, "mean_interband_ε2_from_800_to_2500_nm": 32}, "ground_state": {"method": "r²SCAN", "program": "dft", "energy_above_hull_meV_per_atom": 13, "magnetic_order": "none"}, "notes_on_the_results": {"notes": ["The free electrons' plasma energy is 3.60 eV (3.0 across c and 4.5 along c). The plasmon is given for light polarised along c, where the crystal conducts best. That polarisation's ε₁ first rises through zero at 3.77 eV, but with an ε₂ of 5.0 that is too damped to count as a plasmon. With such a loss a zero counts only if its width is under a fifth of its energy, and this one's width is 1.47 eV. The lowest zero that is sharp, or has little loss, is the plasmon at 11.51 eV.", "Up to 8 eV, the mean ε₂ of the transitions between bands has local peaks of 23 at 1.8 eV and 8.2 at 4.7 eV. For light polarised along c, the ε₂ of the transitions between bands is already over 1 at 0.3 eV, the lowest energy that is looked at, so no onset is given. A clear window, in which it stays under 1 just above the plasmon, is looked for only where the plasmon lies under 5 eV.", "Between 0.5 and 5 eV, a small sphere of it in water absorbs with its most prominent peak at 3.72 eV, where its cross-section for each volume is 75 μm² per μm³ and ε is −2.0 + 4.1i for the polarisation that absorbs most. The sphere's plasmon needs ε₁ near −3.5 and a small ε₂.", "From 3.77 eV to 4.00 eV, ε₁ is negative for one polarisation and positive for another, and that is the widest of several such stretches. But to count as hyperbolic it has to be larger in size than ε₂ in both, and no such range is 0.05 eV wide. Within that stretch it comes nearest at 3.89 eV, where ε is −0.67 + 3.7i across c and 0.99 + 5.2i along c."]}, "run_times": {"this_property": ["r²SCAN single point with independent-particle optics (9 atoms, 396 k-points, 133 bands, k·p interpolation between the k-points): 71 s on 4 vCPUs (AMD EPYC)."]}}